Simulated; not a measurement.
{"formula": "Mn2Pd3Cu2", "space_group": "C2/m", "property": "magnetocrystalline anisotropy and orbital moments", "method": {"name": "r²SCAN with spin–orbit coupling, in the projected form, by second variation, summed by tetrahedra", "program": "dft", "known_error": "On 20 ferromagnetic metals in our tests, given their measured structures and orders, it had the measured easy direction for 16 and the anisotropy constant within a factor of two for 10, but another order can reverse its sign. r²SCAN has no unique form for spins that can tilt. On 60 random magnets with small cells, in the DFT code but with smearing, older PAW data and coarser k-meshes, the spin–orbit part in its multicollinear form, which we trust less, differed from the projected form's by a median of 21%, and had the other sign for 6. In the projected form, second variation came within 10% of self-consistent runs for 56 of the 58 of those that had both."}, "notes": ["In the calculated order, spins are opposed in all of the Mn–Mn pairs at 2.87 Å and in none at 3.64 Å. The real crystal's pattern can be another.", "The anisotropy is for 0 K, and includes the dipolar energy. We haven't tested the orbital moments against measurements.", "An element's sites are numbered as they come in the structure.", "The remaining notes are on the crystal's structure and ground state.", "r²SCAN can give a metal moments that are too large, or that the real one lacks, and can choose the wrong order."], "values": {"anisotropy_constant_MJ_per_m3": 0.13, "anisotropy_energy_meV_per_magnetic_atom": 0.04, "easy_axis": "[−0.95 0 1]", "hard_axis": "[0.61 0 1]", "direction_is_clear_of_the_k_point_error": true, "orbital_moments_μB": {"spins along [−0.95 0 1]": {"Mn": 0.013, "Pd1": 0.005, "Pd2": 0.003, "Cu": 0.002}, "spins along b": {"Mn": 0.013, "Pd1": 0.008, "Pd2": 0.006, "Cu": 0.003}}}, "structure": {"cell": {"a": 8.299, "b": 3.897, "c": 6.109, "beta": 99.7}, "sites": [["Mn", "4i", 0.2918, 0, 0.847], ["Pd", "2a", 0, 0, 0], ["Pd", "4i", 0.4177, 0, 0.2882], ["Cu", "4i", 0.1376, 0, 0.4339]], "relaxed_in": "r²SCAN", "starting_structure": "a calculated one from the Alexandria database"}, "ground_state": {"method": "r²SCAN", "program": "dft", "energy_above_hull_meV_per_atom": 48, "magnetic_order": "antiferromagnetic"}, "notes_on_the_results": {"notes": ["Spin–orbit coupling is added to the collinear state by second variation. In r²SCAN the spin moments within atomic spheres are Mn ±4.07, Pd1 ±0.08, Pd2 ±0.05 μB.", "The easiest direction is [−0.95 0 1]. Spins along b cost 0.040 meV per magnetic atom more, and along [0.61 0 1], the hardest, 0.073. The barrier between the first two is K = 0.132 MJ/m³, to within about 0.013 from the k-points and how they are summed.", "In meV per magnetic atom, the energy along b less that along [−0.95 0 1] is made of +0.084 from spin–orbit coupling in second variation with smearing, +0.001 from removing the smearing and −0.045 from the dipolar fields between the atoms (without a sample's shape). Half the change in each element's spin–orbit energy is Mn −0.030, Pd +0.120, Cu −0.008. That splits what two elements cause together equally between them, and would add up to the first part if second order were exact.", "Orbital moments are means over a site's atoms, projected on orthogonalised (Löwdin) atomic orbitals, in second variation, and positive where parallel to the atom's spin.", "The dipolar part is summed over the spin density of the run without spin–orbit coupling. It leaves out each atom's field on itself, taking an atom to be all the points that lie nearest to it. With touching spheres as the atoms, it would be −0.044 meV per magnetic atom, in place of −0.045.", "In its projected form, r²SCAN sees the spin density only along the direction that is being tested, so a tilt of the spins away from that direction has no exchange field.", "The finest k-mesh has 1,600 points. The directions' energies are summed on it by tetrahedra, which have no smearing but converge more slowly with the k-mesh. The density, the spin and orbital moments and the elements' shares have a Gaussian smearing of 0.1 eV. The PAW data and the cutoff, of 528 eV, are the defaults of the DFT code."]}, "run_times": {"this_property": ["r²SCAN single point (14 atoms, 200 k-points, spin-polarised): 25 s on 8 vCPUs (Intel Xeon).", "NumPy and SciPy, dipolar sum over the spin density: 4 s on 8 vCPUs (Intel Xeon).", "r²SCAN single point with force-theorem magnetic anisotropy, continued from the converged state (14 atoms, 200 k-points, 1,600-point k-mesh for the non-self-consistent bands, spin-polarised): 7.3 min on 8 vCPUs (Intel Xeon).", "Together these used 63 vCPU-minutes."]}}